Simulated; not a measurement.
{"formula": "AgSc(SO4)2", "space_group": "C2/m", "property": "phonon spectrum", "method": {"name": "harmonic phonons by finite displacements in r²SCAN", "program": "The DFT code for the forces and phonopy 4.13 for the interpolation, with our own scripts for the force constants and sums", "known_error": "In our tests of r²SCAN on insulators without moments, the highest optical frequency at Γ, without any longitudinal shift, was typically 1.3% from the measured one (91 crystals) and the entropy at 298 K 1.2% (62), with nine in ten within about 6 and 4%, but one soft polar mode was 30% too low."}, "notes": ["The force constants are from frozen waves at 9 distinct wavevectors, on a superlattice that is at least 10 Å across.", "The LO–TO splitting is from Born charges and ε∞ found by perturbation theory with r²SCAN.", "The optical frequencies at Γ are without the shift of the longitudinal modes.", "The sums over the modes are given whether or not the crystal survives to each temperature, and leave out anharmonicity and thermal expansion.", "An instability between the calculated wavevectors could be missed, as could a weak one to a uniform strain.", "The Debye temperature is that of a Debye spectrum with the same mean frequency, and can lie far from the usual one, which rests on the sound waves.", "Wavevectors q are in the reciprocal axes of the conventional cell.", "The remaining notes are on the crystal's structure and ground state.", "r²SCAN puts Cu's and Ag's filled d levels too high, so such a compound's gap is typically 0.8 to 1.5 eV too narrow, and can close."], "caution": "Some of these results are doubtful; see the notes after them.", "values": {"has_imaginary_modes": null, "highest_frequency_cm-1": 1281, "optical_frequencies_at_gamma_cm-1": [29, 80, 85, 93, 94, 119, 158, 166, 178, 188, 219, 271, 272, 291, 369, 435, 439, 450, 461, 576, 589, 597, 605, 657, 658, 1011, 1014, 1016, 1025, 1052, 1070, 1202, 1265], "highest_longitudinal_frequency_at_gamma_cm-1": 1281, "frequencies_at_zone_boundary_cm-1": {"q = (1, 0, 0)": [17, 26, 35, 68, 74, 114, 118, 150, 160, 160, 167, 193, 196, 210, 238, 276, 280, 356, 441, 442, 447, 471, 581, 592, 593, 608, 656, 670, 1021, 1022, 1023, 1023, 1082, 1165, 1235, 1240], "q = (0, 0, 1/2)": [20, 30, 52, 58, 66, 68, 92, 108, 128, 149, 167, 182, 198, 200, 273, 280, 290, 422, 433, 440, 450, 460, 579, 589, 597, 605, 659, 671, 1013, 1015, 1015, 1024, 1070, 1070, 1267, 1272], "q = (1, 0, 1/2)": [22, 58, 69, 69, 71, 90, 119, 122, 136, 166, 169, 195, 211, 227, 247, 271, 273, 347, 438, 445, 450, 469, 579, 593, 595, 607, 652, 674, 1019, 1022, 1022, 1024, 1087, 1168, 1216, 1247], "q = (1/2, 1/2, 0)": [32, 43, 60, 84, 101, 103, 118, 140, 147, 166, 180, 202, 206, 221, 246, 267, 276, 372, 433, 433, 455, 474, 575, 595, 602, 612, 650, 664, 1010, 1012, 1035, 1048, 1058, 1195, 1223, 1226], "q = (1/2, 1/2, 1/2)": [38, 58, 58, 74, 84, 112, 125, 144, 149, 176, 176, 191, 206, 220, 250, 264, 277, 365, 432, 436, 460, 472, 574, 596, 599, 613, 655, 661, 1010, 1012, 1045, 1046, 1055, 1169, 1229, 1233]}, "dispersion_cm-1": {"(ζ, 0, 0)": {"ζ = 0": [0, 0, 0, 29, 80, 85, 93, 95, 119, 158, 166, 178, 188, 219, 272, 291, 339, 387, 435, 450, 450, 461, 589, 589, 597, 605, 658, 658, 1014, 1016, 1022, 1025, 1070, 1144, 1240, 1265], "ζ = 1/2*": [24, 31, 62, 64, 70, 94, 112, 112, 132, 158, 169, 178, 207, 212, 260, 277, 321, 362, 437, 445, 451, 467, 582, 594, 594, 606, 653, 669, 1017, 1020, 1021, 1028, 1071, 1156, 1236, 1253], "ζ = 1": [17, 26, 35, 68, 74, 114, 118, 150, 160, 160, 167, 193, 196, 210, 238, 276, 280, 356, 441, 442, 447, 471, 581, 592, 593, 608, 656, 670, 1021, 1022, 1023, 1023, 1082, 1165, 1235, 1240]}, "(0, ζ, 0)": {"ζ = 0": [0, 0, 0, 40, 80, 85, 94, 94, 119, 158, 170, 178, 188, 219, 271, 291, 366, 369, 435, 439, 461, 468, 576, 589, 597, 606, 657, 658, 1011, 1014, 1025, 1052, 1070, 1174, 1202, 1265], "ζ = 1/2*": [33, 50, 66, 90, 100, 110, 132, 144, 144, 165, 174, 189, 206, 210, 245, 275, 322, 330, 433, 434, 454, 474, 574, 594, 608, 608, 654, 660, 1004, 1017, 1037, 1059, 1059, 1192, 1217, 1231], "ζ = 1": [17, 26, 35, 68, 74, 114, 118, 150, 160, 160, 167, 193, 196, 210, 238, 276, 280, 356, 441, 442, 447, 471, 581, 592, 593, 608, 656, 670, 1021, 1022, 1023, 1023, 1082, 1165, 1235, 1240]}, "(0, 0, ζ)": {"ζ = 0": [0, 0, 0, 29, 85, 88, 93, 105, 119, 158, 166, 178, 189, 219, 272, 274, 291, 421, 435, 439, 450, 461, 580, 589, 597, 605, 658, 671, 1012, 1014, 1016, 1025, 1070, 1070, 1265, 1273], "ζ = 1/4*": [16, 21, 32, 43, 74, 79, 99, 103, 125, 152, 173, 174, 192, 210, 274, 277, 290, 421, 434, 440, 450, 461, 579, 589, 597, 605, 658, 671, 1012, 1014, 1016, 1024, 1070, 1071, 1266, 1272], "ζ = 1/2": [20, 30, 52, 58, 66, 68, 92, 108, 128, 149, 167, 182, 198, 200, 273, 280, 290, 422, 433, 440, 450, 460, 579, 589, 597, 605, 659, 671, 1013, 1015, 1015, 1024, 1070, 1070, 1267, 1272]}}, "density_of_states": {"bin_width_cm-1": 100, "percent_of_modes": [15, 20, 11, 4, 11, 7, 10, 0, 0, 0, 14, 3, 6]}, "mean_frequency_cm-1": 478, "mean_frequency_by_element_cm-1": {"Ag": 66, "Sc": 279, "S": 684, "O": 503}, "debye_temperature_of_the_mean_frequency_K": 917, "widest_gap_cm-1": 328, "branch_groups": [{"branches": 22, "range_cm-1": [0, 474], "kinetic_energy_percent": {"O": 65, "Ag": 14, "Sc": 13}}, {"branches": 4, "range_cm-1": [572, 614], "kinetic_energy_percent": {"O": 72, "S": 26}}, {"branches": 2, "range_cm-1": [650, 674], "kinetic_energy_percent": {"O": 73, "S": 25}}, {"branches": 6, "range_cm-1": [1002, 1195], "kinetic_energy_percent": {"O": 71, "S": 28}}, {"branches": 2, "range_cm-1": [1202, 1281], "kinetic_energy_percent": {"O": 57, "S": 43}}], "zero_point_energy_meV_per_atom": 88.9, "vibrational_free_energy_meV_per_atom": {"50 K": 88, "100 K": 86, "200 K": 74, "298 K": 56, "600 K": -31, "1000 K": -198}, "vibrational_entropy_J_per_K_mol_atoms": {"50 K": 3.0, "100 K": 7.3, "200 K": 14.8, "298 K": 20.7, "600 K": 34.1, "1000 K": 45.6}, "isochoric_heat_capacity_J_per_K_mol_atoms": {"50 K": 4.4, "100 K": 8.3, "200 K": 13.3, "298 K": 16.5, "600 K": 21.5, "1000 K": 23.5}, "isochoric_specific_heat_at_298_K_J_per_g_K": 0.574, "mean_on_site_force_constant_N_per_m": {"Ag": 45, "Sc": 258, "S": 1222, "O": 364}, "rms_displacement_along_one_axis_at_298_K_Å": null, "rms_displacement_along_one_axis_at_0_K_Å": null, "rms_displacement_by_axis_at_298_K_Å": null}, "structure": {"cell": {"a": 8.398, "b": 5.345, "c": 7.347, "beta": 92.75}, "sites": [["Ag", "2a", 0, 0, 0], ["Sc", "2c", 0, 0, 0.5], ["S", "4i", 0.3458, 0, 0.2738], ["O", "4i", 0.2309, 0, 0.4206], ["O", "4i", 0.2692, 0, 0.0933], ["O", "8j", 0.0507, 0.2745, 0.7004]], "relaxed_in": "r²SCAN", "starting_structure": "a calculated one from the Alexandria database"}, "ground_state": {"method": "r²SCAN", "program": "dft", "energy_above_hull_meV_per_atom": 15, "magnetic_order": "none"}, "notes_on_the_results": {"notes": ["No mode is imaginary at the wavevectors that were calculated. Between them the interpolation dips to 13i cm⁻¹ in a few modes, which is probably its own error.", "The zone's boundary is listed only where a wave doubles the cell. The softest mode there has 59% of its kinetic energy on Ag and 27% on O. Ag moves furthest.", "The displacements are unsettled and may be far off, and the sums at 50 to 200 K are less sure than the rest, since they rest on the longest waves, which the interpolation makes too soft.", "A mode at Γ or on the zone's boundary is too soft, beside the calculation's noise, to be sure of its frequency or that it's real.", "The dispersion's lines are in the reciprocal axes of the conventional cell, and run from Γ up to the wave that doubles the primitive cell. A point with * is interpolated, which is least sure for the lowest branches, and can make a real mode imaginary. At ζ = 0 the longitudinal modes have their shift for that direction. Here the interpolation may well make the lowest modes too soft."]}, "run_times": {"this_property": ["r²SCAN single point, 27 runs (12 atoms, 96 k-points): 13 to 19 s each on 4 vCPUs (AMD EPYC), summing to 7.4 min.", "r²SCAN single point, 115 runs: from 9 s (24 atoms, 48 k-points) to 28 s (48 atoms, 24 k-points) on 16 vCPUs (AMD EPYC), summing to 30 min.", "r²SCAN DFPT permittivity and Born charges with their ground state (12 atoms, 63 k-points, further k-points of its own for the field's response): 11 s on 16 vCPUs (AMD EPYC).", "phonopy, phonon spectrum and thermal properties from given force constants (12 atoms): 9 s on 4 vCPUs (Intel Xeon).", "phonopy, phonon density of states from given force constants (12 atoms): 3 s on 4 vCPUs (Intel Xeon).", "phonopy, phonon dispersion from given force constants (12 atoms): 2 s on 4 vCPUs (Intel Xeon).", "Together these used 8.7 vCPU-hours."]}}